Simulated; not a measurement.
{"formula": "V2MnRu5", "space_group": "I4/mmm", "property": "electric field gradients and quadrupole couplings", "method": {"name": "r²SCAN", "program": "dft", "known_error": "In our tests on 74 crystals, none a known magnet or with a U, 83 quadrupole couplings lay typically 10% from the measured ones, but small ones can be far off, and in four salts with nearly degenerate d orbitals Fe's Mössbauer splittings were mostly 1.6 to 3 times too large."}, "notes": ["The gradients are for atoms at rest. Vzz is the tensor's principal value of largest size. A coupling is the size of eQVzz/h, for the isotope's tabulated quadrupole moment Q (Stone, IAEA, INDC(NDS)-0833, 2021). A site's number counts its element's sites in the structure's order.", "The gradients are those of the magnetic state, whose order, uneven filling of the orbitals or slight distortion can give a site a gradient or an asymmetry that the structure's symmetry forbids. Where it makes a site's atoms differ, the largest is given. An NQR line leaves out the hyperfine field of that order, which would split it.", "The remaining notes are on the crystal's structure and ground state.", "r²SCAN can give a metal moments that are too large, or that the real one lacks, and can choose the wrong order."], "caution": "Some of these results are doubtful; see the notes after them.", "structure": {"cell": {"a": 5.405, "c": 7.356}, "sites": [["V", "4c", 0, 0.5, 0], ["Mn", "2a", 0, 0, 0], ["Ru", "2b", 0, 0, 0.5], ["Ru", "8f", 0.25, 0.25, 0.25]], "relaxed_in": "r²SCAN", "starting_structure": "a calculated one from the Alexandria database"}, "values": {"sites": {"V": {"Vzz_1e21_V_per_m2": -1.05, "asymmetry": 0.72, "Vzz_axis": "at right angles to c (towards a neighbouring Ru)", "isotope": "51V", "quadrupole_coupling_size_MHz": 1.33, "highest_NQR_line_MHz": 0.268}, "Mn": {"Vzz_1e21_V_per_m2": -0.39, "asymmetry": 0.0, "isotope": "55Mn", "quadrupole_coupling_size_MHz": 3.11, "highest_NQR_line_MHz": 0.932}, "Ru1": {"Vzz_1e21_V_per_m2": null}, "Ru2": {"Vzz_1e21_V_per_m2": 2.13, "asymmetry": 0.99, "isotope": "101Ru", "quadrupole_coupling_size_MHz": 23.7, "highest_NQR_line_MHz": 6.29}}}, "ground_state": {"method": "r²SCAN", "program": "dft", "energy_above_hull_meV_per_atom": 158, "magnetic_order": "ferrimagnetic", "kind_of_order_is_decided_in_this_method": false}, "notes_on_the_results": {"notes": ["In 10²¹ V/m², Vzz comes out as −0.3 (asymmetry 0.00) at Ru1. That isn't given as a value, since it changes much with the k-points.", "By Löwdin's projections, V's d orbitals hold 3.84 electrons, and dxy + dx²−y² − (dxz + dyz)/2 − dz² is −0.01, with z along the axis of Vzz. These counts move charge from anions to cations, so they compare only between sites with like neighbours, and to about 0.03 electron. A positive imbalance makes Vzz more positive, but uneven p orbitals, which aren't counted, often outweigh it.", "At Mn and Ru2, a coarser mesh of k-points may change the gradient by up to a quarter, or by 0.04 × 10²¹ V/m² where it is small.", "Where the asymmetry is near 1, Vzz's sign and axis say little.", "The remaining notes are on the crystal's structure and ground state.", "The magnetic order is undecided, since the lowest states are too close to rank with confidence."]}, "run_times": {"this_property": ["r²SCAN single point with electric field gradients, 2 runs (8 atoms, spin-polarised): 39 s (12×12×12 k-mesh) and 58 s (16×16×16 k-mesh) on 16 vCPUs (AMD EPYC).", "r²SCAN single point (8 atoms, 1,024 k-points, spin-polarised): 4.1 min on 4 vCPUs (Intel Xeon).", "Together these used 42 vCPU-minutes."]}}